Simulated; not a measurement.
{"formula": "CaAs", "space_group": "P-62m", "property": "infrared spectrum", "method": {"name": "r²SCAN+rVV10, from the harmonic vibrations at Γ and the Born charges, with the response to a field in r²SCAN", "program": "dft", "known_error": "In our tests of r²SCAN on 200 measured infrared and Raman lines of 41 crystals, half of the frequencies were within 1.6% and nine in ten within 7%, soft ones worst, but no intensity was compared with a measurement."}, "notes": ["By symmetry, the optical modes are 4A1′ + 5E″, seen in Raman spectra alone; 3A2″, seen in infrared spectra alone; 6E′, seen in both Raman and infrared spectra; and A1″ + 3A2′, seen in neither.", "Only a few kinds of bond are examined in naming a mode's motion, so it may also stretch others.", "The lines are at their harmonic, transverse frequencies. Stability away from Γ wasn't calculated. Intensities are areas, averaged over directions and for a mole of the formula as it's written. A relative one has the largest as 100, and is null where symmetry forbids the line. Brackets give the direction of the field that is absorbed. Only the main shares of the kinetic energy are given."], "caution": "Some of these results are doubtful; see the notes after them.", "values": {"infrared_active_lines": 9, "strongest_line_cm-1": null}, "structure": {"cell": {"a": 7.831, "c": 5.884}, "sites": [["Ca", "3f", 0.3156, 0, 0], ["Ca", "3g", 0.6496, 0, 0.5], ["As", "2e", 0, 0, 0.2879], ["As", "4h", "1/3", "2/3", 0.2171]], "relaxed_in": "r²SCAN+rVV10", "starting_structure": "a measured one from the Crystallography Open Database"}, "ground_state": {"method": "r²SCAN+rVV10", "program": "dft", "energy_above_hull_meV_per_atom": 0, "magnetic_order": "none"}, "notes_on_the_results": {"notes": ["In r²SCAN+rVV10 the gap is only 0.07 eV, under our limit of 0.1 eV, below which the response to a field may not be converged. So the spectrum's numbers are only as calculated, and none but the number of lines counts as a value.", "The second strongest line, at 168 cm⁻¹, is 98% as strong as the strongest, so a small error could make them change places.", "The Born charges, as means over directions and each element's atoms, are 2.05 for Ca and −2.05 for As.", "The highest longitudinal wave lies at 263 cm⁻¹.", "The remaining notes are on the crystal's structure and ground state.", "Learned potentials relaxed some other structures of this formula and put them higher, and DFT didn't calculate them, so one may still be lower.", "In r²SCAN+rVV10, a gap as narrow as this crystal's is often half the real one, or less."]}, "run_times": {"this_property": ["r²SCAN+rVV10 finite-difference Γ-point phonons with their ground state (12 atoms, 96 k-points): 69 s on 16 vCPUs (AMD EPYC).", "r²SCAN DFPT permittivity and Born charges with their ground state (12 atoms, 96 k-points, 891-point k-mesh for the density and further k-points of its own for the field's response): 3.4 min on 16 vCPUs (AMD EPYC).", "Together these used 73 vCPU-minutes."]}}